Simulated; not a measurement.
{"formula": "Sr8P2N3", "space_group": "C2/m", "property": "relaxed structure and formation energy", "method": {"name": "r²SCAN+rVV10", "program": "dft"}, "notes": ["The hull is built from a list of measured and predicted phases of these elements, in the same method. Most of those were relaxed by a learned potential and then loosely by DFT, which in a few left the potential's cell as it was.", "The states at the Fermi level are averaged over about 0.1 eV.", "A label such as Sr1 counts that element's sites, in the structure's order.", "The formation energy is relative to fcc Sr (ferromagnetic in r²SCAN+rVV10, unlike the real metal; the moments lower that metal by about 8 meV per Sr atom), black P (measured enthalpies usually start from red P or else from white P, which lies higher) and N₂ molecules.", "Our list of phases has no other structure of this formula, so none was compared.", "r²SCAN+rVV10 can give a metal moments that are too large, or that the real one lacks, and can choose the wrong order."], "caution": "Some of these results are doubtful; see the notes after them.", "structure": {"cell": {"a": 14.854, "b": 7.752, "c": 6.714, "beta": 108.77}, "sites": [["Sr", "4i", 0.096, 0, 0.4038], ["Sr", "4i", 0.3943, 0, 0.557], ["Sr", "8j", 0.1058, 0.2297, 0.8983], ["P", "4i", 0.2616, 0, 0.8208], ["N", "2a", 0, 0, 0], ["N", "4h", 0, 0.2562, 0.5]], "relaxed_in": "r²SCAN+rVV10", "before_relaxation": {"source": "a calculated one from the Alexandria database", "space_group": "C2/m", "cell": {"a": 14.919, "b": 7.851, "c": 6.789, "beta": 108.93}, "sites": [["Sr", "4i", 0.0967, 0, 0.4048], ["Sr", "4i", 0.3952, 0, 0.56], ["Sr", "8j", 0.1068, 0.2286, 0.8982], ["P", "4i", 0.263, 0, 0.8225], ["N", "2a", 0, 0, 0], ["N", "4h", 0, 0.2562, 0.5]]}}, "values": {"formation_energy_eV_per_atom": -0.901, "energy_above_hull_meV_per_atom": 98, "cohesive_energy_eV_per_atom": 3.75, "band_gap_eV": 0.0, "states_at_fermi_level_per_eV_per_atom": 0.1, "unenhanced_sommerfeld_coefficient_mJ_per_K2_per_mol_of_atoms": 0.24, "density_g_per_cm3": 3.65, "volume_Å3_per_atom": 28.16, "magnetic_order": "ferromagnetic", "kind_of_order_is_decided_in_this_method": false, "net_moment_μB_per_formula_unit": 0.87, "dimensions_of_bonding": 3, "is_polar": false, "nearest_neighbours_Å": {"Sr–N": 2.56, "Sr–P": 3.04}, "neighbours": {"Sr1": "3 N (1 at 2.63 and 2 at 2.64 Å) and 1 P at 3.07 Å [SrN₃P, with angles of 95, 97 and 162°]", "Sr2": "2 N at 2.56 Å (95° apart) and 1 P at 3.04 Å [SrN₂P, with angles of 95 and 129°]", "Sr3": "2 N at 2.61 and 2.64 Å (96° apart) and 2 P at 3.07 and 3.09 Å [SrN₂P₂, with angles of 96, 97, 101 and 129°]", "P": "6 Sr (1 at 3.04, 3 at 3.07 and 2 at 3.09 Å)", "N1": "6 Sr (4 at 2.61 and 2 at 2.63 Å)", "N2": "6 Sr (2 at 2.56 and 4 at 2.64 Å)"}, "shortest_distances_of_other_pairs_Å": {"Sr–Sr": 3.46}, "lowest_mixture_of_other_formulas": [{"formula": "Sr3PN", "space_group": "Pnma", "share_of_atoms": 0.769, "formation_energy_eV_per_atom": -1.081, "structure_is_from": "our own calculations"}, {"formula": "Sr2N", "space_group": "R-3m", "share_of_atoms": 0.231, "formation_energy_eV_per_atom": -0.724, "structure_is_from": "the Materials Project"}], "energy_above_that_mixture_meV_per_atom": 98}, "notes_on_the_results": {"notes": ["DFT reaches this structure both by itself and after a learned potential has taken the relaxation's first steps. No distortion of lower symmetry was looked for, except any that an order of spins or orbitals brings, so the crystal may be unstable against one.", "Through its 1 P and 3 N, Sr1 shares edges with 5 Sr, and corners with 10 Sr (Sr–N/P–Sr 87 to 180°). Through its 1 P and 2 N, Sr2 shares an edge with 1 Sr, and corners with 13 Sr (Sr–N/P–Sr 87 to 174°). Through its 2 P and 2 N, Sr3 shares edges with 4 Sr, and corners with 12 Sr (Sr–N/P–Sr 86 to 180°).", "The magnetic order is undecided, since no order with opposed spins was tried.", "It has no gap, as the valence and conduction bands overlap, by at least 0.67 eV."], "on_the_method": {"known_error": "On compounds with a large volume per atom in our tests, it missed measured formation enthalpies by 0.06 eV per atom and volumes by 1.7% on average. Its competing phases and elements may have used any of our builds. Put on one zero, their energies agreed within 0.13 meV per atom in nine of ten, but about one magnetic run in fifty ended in another state."}}, "run_times": {"relaxation_and_ground_state": ["The learned potential PET-MAD, first guess at the structure, which DFT may not use (13 atoms): 11 s on 4 vCPUs (Intel Xeon).", "r²SCAN+rVV10 single point, 2 runs (13 atoms, 30 k-points, spin-polarised): 18 s each on 4 vCPUs (Intel Xeon).", "r²SCAN+rVV10 single point, 5 runs (13 atoms): from 5 s (100 k-points, light settings) to 19 s (270 k-points, spin-polarised) on 16 vCPUs, summing to 55 s.", "r²SCAN+rVV10 relaxation, 3 runs (13 atoms): from 10 s (120 k-points, 4 steps) to 21 s (120 k-points, spin-polarised, 6 steps) on 16 vCPUs (AMD EPYC), summing to 43 s.", "r²SCAN+rVV10 single point with band energies, 2 runs (13 atoms, 270 k-points, spin-polarised): 21 s (bands at 10 k-points) and 63 s (bands at 179 k-points) on 16 vCPUs (Intel Xeon).", "Together these used 52 vCPU-minutes."]}}